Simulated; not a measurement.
{"formula": "La6MgSn2S14", "space_group": "P3", "property": "spin–orbit splittings at the band edges", "method": {"name": "r²SCAN with spin–orbit coupling", "program": "dft", "known_error": "In our tests on 11 semiconductors with no atom heavier than tellurium, r²SCAN's split-off energies were typically 5% under the measured ones (in Carrier and Wei, arXiv:cond-mat/0403409), while its gaps are usually too narrow, and its spin splittings have had only one test against measurement (Sakano et al., arXiv:1205.3005)."}, "notes": ["The bands, and so the gap, were made self-consistent with spin–orbit coupling, with no atom moved.", "Coordinates of k are in the reciprocal axes of the conventional cell.", "The remaining notes are on the crystal's structure and ground state.", "The gap in r²SCAN is typically 20 to 30% too narrow, by our tests."], "values": {"r²SCAN_gap_without_the_coupling_eV": 2.44, "r²SCAN_gap_with_the_coupling_eV": 2.42, "valence_top_at": "Γ", "conduction_bottom_at": "near k = (0, 0.05, 0.34)", "valence_split_off_energy_eV": 0.14, "valence_spin_splitting_meV": 0, "valence_spin_splitting_coefficient_α_eV_Å": "under 0.05", "conduction_spin_splitting_meV": 6}, "structure": {"cell": {"a": 10.38, "c": 6.04}, "sites": [["La", "3d", 0.1323, 0.3577, 0], ["La", "3d", 0.356, 0.2226, 0.4949], ["Mg", "1a", 0, 0, 0.7741], ["Sn", "1b", "1/3", "2/3", 0.4249], ["Sn", "1c", "2/3", "1/3", 0.9164], ["S", "1b", "1/3", "2/3", 0.8137], ["S", "1c", "2/3", "1/3", 0.3061], ["S", "3d", 0.0928, 0.5782, 0.2589], ["S", "3d", 0.0944, 0.2452, 0.5405], ["S", "3d", 0.2456, 0.1537, 0.0111], ["S", "3d", 0.5164, 0.0923, 0.7523]], "relaxed_in": "r²SCAN", "starting_structure": "a guess, made by putting other elements into another crystal's structure, and relaxing or resizing it with learned potentials"}, "ground_state": {"method": "r²SCAN", "program": "dft", "energy_above_hull_meV_per_atom": 0, "magnetic_order": "none"}, "notes_on_the_results": {"notes": ["Without the coupling, the valence edge at Γ has three levels within 136 meV. With it, the second pair of levels there lies 109 meV lower than the first, and the third 225 meV lower. That fits one threefold level which the crystal field has split, with a split-off energy of 141 meV, though the levels' orbitals weren't examined.", "Without the coupling, the conduction edge isn't a threefold level that lies clear of the other bands, so it gets no split-off energy.", "Spins at the valence edge: the band's two branches lie within 1 meV of each other. Near Γ they have no splitting that is linear in k, or one with a coefficient under 0.05 eV Å. The fit gives about 0.031, which is too small to be resolved here.", "Spins at the conduction edge: the band's two branches lie 6.0 meV apart. The edge lies 0.171 Å⁻¹ from A, where time reversal makes them meet, and 159 meV lower than the band there. That is more than the splitting, so the edge has been moved by something else, and no linear coefficient describes it. Close to A the band's branches part by 2αk, with α of 0.22 eV Å along [0 0 1] and next to nothing across it, which doesn't count as the edge's."]}, "run_times": {"this_property": ["r²SCAN+SOC single point with band energies (23 atoms, 24 k-points, with a search for the band edges over many further k-points): 2.8 min on 16 vCPUs (AMD EPYC)."]}}